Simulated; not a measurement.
{"formula": "YScMgCo", "space_group": "P4mm", "property": "plasma frequency and Fermi velocity", "method": {"name": "r²SCAN", "program": "The DFT code and BoltzTraP2 26.3.1", "known_error": "In our tests on 28 metals, its plasma frequencies missed the measured ones by 13% in the median and were mostly too high, most of all in the magnets Fe and FeSn, at 1.7 and 2.6 times the measured."}, "notes": ["BoltzTraP2 interpolated the bands from 228 irreducible k-points. The sums over the Fermi surface are at 300 K, without spin–orbit coupling. The plasma frequency is Drude's, unscreened. All electrons are taken to have one mean free path λ, which isn't calculated. Correlations that make electrons heavier are left out.", "These are the figures of the magnetic order that is given, and can change much with that order.", "The remaining notes are on the crystal's structure and ground state.", "r²SCAN puts the magnetic metals Cr, Fe and Co too low in energy beside many of their compounds, so one that has been made can seem unstable, most of all where that element is among its competing phases.", "r²SCAN can give a metal moments that are too large, or that the real one lacks, and can choose the wrong order."], "values": {"plasma_frequency_eV": 3.35, "rms_fermi_velocity_1e5_m_per_s": 5.59, "resistivity_times_mean_free_path_1e-16_ohm_m2": 25.6, "lowest_plasma_frequency_eV": 2.41, "highest_plasma_frequency_eV": 3.73, "resistivity_times_mean_free_path_along_best_axis_1e-16_ohm_m2": 20.6, "resistivity_times_mean_free_path_along_worst_axis_1e-16_ohm_m2": 50.3, "spin_polarisation_of_current_percent": 87}, "structure": {"cell": {"a": 3.327, "c": 7.869}, "sites": [["Y", "1a", 0, 0, 0], ["Sc", "1a", 0, 0, 0.3982], ["Mg", "1b", 0.5, 0.5, 0.6806], ["Co", "1b", 0.5, 0.5, 0.2225]], "relaxed_in": "r²SCAN", "starting_structure": "a calculated one from the Alexandria database"}, "ground_state": {"method": "r²SCAN", "program": "dft", "energy_above_hull_meV_per_atom": 31, "magnetic_order": "ferromagnetic"}, "notes_on_the_results": {"notes": ["The plasma frequency is 3.73 eV in the ab plane and 2.41 along c, with a root mean square of 3.35.", "The resistivity times λ is 20.6 × 10⁻¹⁶ Ω m² in the ab plane and 50.3 along c, with a harmonic mean of 25.6.", "The mean plasma frequency is 3.23 eV for the majority spin and 0.85 eV for the minority spin, which add in squares. In these sums the two spins have 0.28 and 0.02 states per eV and atom, with root-mean-square velocities of 5.60 and 5.56 × 10⁵ m/s. With one relaxation time, the current's spin polarisation is 87%, in favour of the majority spin."]}, "run_times": {"this_property": ["r²SCAN single point with band energies, 3 runs (4 atoms, 3,136 k-points, spin-polarised): from 18 s (bands at 92 k-points) to 22 s (bands at 228 k-points) on 16 vCPUs (AMD EPYC), summing to 60 s.", "BoltzTraP2, band interpolation and Boltzmann transport, 2 runs (4 atoms, 6 bands): 12 s (92 irreducible k-points) and 13 s (228 irreducible k-points) on 4 vCPUs (AMD EPYC).", "Together these used 18 vCPU-minutes."]}}